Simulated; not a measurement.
{"formula": "SbAsSe3", "space_group": "Pnma", "property": "point defect", "of": {"defect": "Sm on Sb's site"}, "method": {"name": "HSE06 supercell at one k-point, with the atoms held where r²SCAN+rVV10 left them after a search in PBEsol, and corrected for its size, with the 4f electrons of Sm held in the core, as many as Sm³⁺ has", "program": "VASP 6.6.1, with our DFT code for the band gap and the permittivities, and pydefect 0.10.1 for the correction", "known_error": "This sort of defect wasn't checked systematically, but donors' levels deeper than 0.1 eV were 0.3 eV from measured ones on average, and anion vacancies' 0.5 eV; any level at which the 4f shell of Sm gains or loses an electron is missing, and so is any charge that needs one."}, "notes": ["Charges from +2 to −2 were calculated, in a supercell of 60 atoms whose images lie 9.6 Å apart. There, at one mean-value k-point, away from Γ, VASP relaxed 19 defect structures with PBEsol, and then, with r²SCAN+rVV10, the best at each charge that the defect held. A relaxation stops, often at its first step in the second functional, once it is predicted to gain under 4 meV more in the first or 8 meV in the second, and that gain is counted. One that runs out of steps may have up to 50 meV left. The size correction (after Kumagai and Oba) uses a static permittivity of 23 to 132 by axis.", "An electron that might trap itself beside it wasn't sought. This Sm has no valence electron left to give once the defect's charge is 0, so at +2 the further holes are on the host's atoms. Only the nearest neighbours are listed, so longer bonds may be left out.", "The remaining notes are on the crystal's structure and ground state.", "Without spin–orbit coupling, a narrow gap in r²SCAN+rVV10 of a compound of Sb, Te, Hg or Tl can be too wide as well as too narrow."], "caution": "Some of these results are doubtful; see the notes after them.", "values": {"host_band_gap_eV": 0.93, "stable_charges": null, "transition_levels": [{"charges": "+2/0", "above_valence_band_eV": null, "below_conduction_band_eV": null}, {"charges": "0/-2", "above_valence_band_eV": null, "below_conduction_band_eV": null}]}, "structure": {"cell": {"a": 9.62, "b": 3.872, "c": 13.866}, "sites": [["Sb", "4c", 0.0293, 0.25, 0.1361], ["As", "4c", 0.1468, 0.25, 0.555], ["Se", "4c", 0.1656, 0.25, 0.9725], ["Se", "4c", 0.2991, 0.25, 0.7099], ["Se", "4c", 0.5023, 0.25, 0.1199]], "relaxed_in": "r²SCAN+rVV10", "starting_structure": "a calculated one from the Alexandria database"}, "ground_state": {"method": "r²SCAN+rVV10", "program": "our DFT code", "energy_above_hull_meV_per_atom": 14, "magnetic_order": "none"}, "notes_on_the_results": {"notes": ["VASP then ran HSE06 on three of the defect's structures and on the perfect cell, with the atoms held. Those are the states that were stable in r²SCAN or might become so, and the hybrid hasn't tested any other charge. The valence-band top is the perfect cell's highest level, moved by r²SCAN's step from its k-point to the true top, and the gap of 0.9 eV is HSE06's by our DFT code. These values leave out spin–orbit coupling, which narrows the ground state's gap by 0.03 eV.", "As the Fermi level rises through the gap, the defect's charge seems to go from +2 to 0, then −2. (+2/0) isn't settled, and came out 0.24 eV above the valence-band top and 0.69 eV below the conduction-band bottom. It takes more than one electron at once, and there the charge +1 lies at most 0.24 eV higher (which is what a free hole adds to the charge of 0), so the size of any negative U isn't known. (0/−2) isn't settled: at a charge of −1, its hole might trap itself in so polar a crystal, and no distortion that would trap it was calculated. Whatever that state's energy, the charges 0 and −2 cross 0.89 eV above the valence-band top and 0.04 eV below the conduction-band bottom. The charge of 0 may not be stable at all, since the state at a charge of −1 may lie lower.", "Counting from the valence-band top, the study from r²SCAN+rVV10's energies, in the same gap, has (+2/0) at 0.06 eV; (0/−2) unsettled at 0.84 eV.", "At a charge of 0, it has 7 Se at 2.96 to 3.59 Å, where Sb had 5 Se at 2.62 to 3.09 Å, and lies 0.6 Å off the site. At a charge of −2, it has 8 Se at 2.95 to 3.47 Å, where Sb had 5 Se at 2.62 to 3.09 Å, and lies 0.6 Å off the site, and one Se atom has moved 0.9 Å towards the defect's site. At a charge of +2, it has 8 Se at 2.89 to 3.26 Å, where Sb had 5 Se at 2.62 to 3.09 Å, and lies 1.3 Å off the site, and one Se atom has moved 1.0 Å towards the defect's site, and two Se have formed a bond of 2.40 Å.", "The 4f electrons of Sm are held in the core, so any band edge, level or trapping that they would bring is left out. That near the valence-band top, and at so high a charge, (+2/0) may not lie in the gap at all, given the error of the correction for the cell's size."]}, "run_times": {"this_property": ["Our DFT code, r²SCAN single point, 2 runs (20 atoms): 14 s (20 k-points) and 42 s (72 k-points) on 4 vCPUs.", "Our DFT code, r²SCAN single point with band energies (20 atoms, 48 k-points, bands at 75 k-points): 3 s on one H100 GPU.", "Our DFT code, r²SCAN single point with band energies, 4 runs (20 atoms, 48 k-points): from 17 s (bands at 17 k-points) to 67 s (bands at 24 k-points) on 4 vCPUs, summing to 2.1 min.", "Our DFT code, HSE06 single point with band energies (20 atoms, 32 k-points, bands at 9 k-points): 10 min on 32 vCPUs (Intel Xeon).", "Our DFT code, r²SCAN single point with band energies (20 atoms, 48 k-points, bands at 4 k-points): 35 s on 4 vCPUs (Intel Xeon 6975P-C).", "Our DFT code, r²SCAN DFPT Γ-point phonons, permittivity and Born charges with their ground state (20 atoms, 72 k-points, further k-points of its own for the field's response): 14 s on one H100 GPU.", "pydefect, finite-size charge corrections, 18 runs: 2 to 4 s each on 4 vCPUs (AMD EPYC), summing to 52 s.", "Its runs, timed or not, include those on the perfect crystal, and the semilocal search for the defect's structures."]}}